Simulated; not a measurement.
{"formula": "Fe3Co2Ga3", "space_group": "R3m", "property": "magnetocrystalline anisotropy and orbital moments", "method": {"name": "r²SCAN with spin–orbit coupling, in the projected form, by second variation, summed by tetrahedra", "program": "dft", "known_error": "On 20 ferromagnetic metals in our tests, given their measured structures and orders, it had the measured easy direction for 16 and the anisotropy constant within a factor of two for 10, but another order can reverse its sign. r²SCAN has no unique form for spins that can tilt. On 60 random magnets with small cells, in the DFT code but with smearing, older PAW data and coarser k-meshes, the spin–orbit part in its multicollinear form, which we trust less, differed from the projected form's by a median of 21%, and had the other sign for 6. In the projected form, second variation came within 10% of self-consistent runs for 56 of the 58 of those that had both."}, "notes": ["The anisotropy is for 0 K, and includes the dipolar energy. We haven't tested the orbital moments against measurements.", "An element's sites are numbered as they come in the structure.", "The remaining notes are on the crystal's structure and ground state.", "r²SCAN puts the magnetic metals Cr, Fe and Co too low in energy beside many of their compounds, so one that has been made can seem unstable, most of all where that element is among its competing phases.", "r²SCAN can give a metal moments that are too large, or that the real one lacks, and can choose the wrong order."], "caution": "Some of these results are doubtful; see the notes after them.", "values": {"anisotropy_constant_MJ_per_m3": 0.033, "anisotropy_energy_meV_per_magnetic_atom": 0.004, "easy_axis": "c", "direction_is_clear_of_the_k_point_error": false, "spin_magnetisation_T": 1.2, "orbital_moments_μB": {"spins along c": {"Fe1": 0.074, "Fe2": 0.046, "Fe3": 0.063, "Co1": 0.062, "Co2": 0.066, "Ga1": -0.002, "Ga2": -0.003}, "spins along a": {"Fe1": 0.067, "Fe2": 0.046, "Fe3": 0.062, "Co1": 0.067, "Co2": 0.064, "Ga1": -0.002, "Ga2": -0.002}}}, "structure": {"cell": {"a": 4.09, "c": 20.059}, "sites": [["Fe", "3a", 0, 0, 0], ["Fe", "3a", 0, 0, 0.1249], ["Fe", "3a", 0, 0, 0.5022], ["Co", "3a", 0, 0, 0.2528], ["Co", "3a", 0, 0, 0.7484], ["Ga", "3a", 0, 0, 0.3797], ["Ga", "3a", 0, 0, 0.6262], ["Ga", "3a", 0, 0, 0.8717]], "relaxed_in": "r²SCAN", "starting_structure": "a calculated one from the Alexandria database"}, "ground_state": {"method": "r²SCAN", "program": "dft", "energy_above_hull_meV_per_atom": 120, "magnetic_order": "ferromagnetic"}, "notes_on_the_results": {"notes": ["Spin–orbit coupling is added to the collinear state by second variation. In r²SCAN the spin moments within atomic spheres are Fe1 2.55, Fe2 2.94, Fe3 2.50, Co1 1.22, Co2 1.44, Ga1 −0.06, Ga2 −0.06, Ga3 −0.06 μB. The magnetic atoms are taken to be those of Fe1, Fe2, Fe3, Co1 and Co2.", "The easy axis comes out as c. Spins at right angles to it, along a, cost 0.0040 meV per magnetic atom more, so K = 0.0330 MJ/m³, to within about 0.0256 from the k-points and how they are summed. K is too near its error, so which direction is easier isn't settled.", "In meV per magnetic atom, the energy along a less that along c is made of +0.0047 from spin–orbit coupling in second variation with smearing, +0.0042 from removing the smearing and −0.0049 from the dipolar fields between the atoms (without a sample's shape). Half the change in each element's spin–orbit energy is Fe +0.0164, Co −0.0143, Ga +0.0030. That splits what two elements cause together equally between them, and would add up to the first part if second order were exact. The shares leave out what removing the smearing adds, so they are at best a rough guide to which element causes the anisotropy.", "Orbital moments are means over a site's atoms, projected on orthogonalised (Löwdin) atomic orbitals, in second variation, and positive where parallel to the atom's spin.", "The anisotropy field 2|K|/M would be 0.069 T and the hardness 0.17, but no field, magnetic hardness or energy product is given as a value, since K's sign isn't settled.", "The elements' parts nearly cancel, so second variation may be far off a self-consistent result.", "The dipolar part is summed over the spin density of the run without spin–orbit coupling. It leaves out each atom's field on itself, taking an atom to be all the points that lie nearest to it. With touching spheres as the atoms, it would be −0.0048 meV per magnetic atom, in place of −0.0049.", "In its projected form, r²SCAN sees the spin density only along the direction that is being tested, so a tilt of the spins away from that direction has no exchange field.", "The finest k-mesh has 13,500 points. The directions' energies are summed on it by tetrahedra, which have no smearing but converge more slowly with the k-mesh. The density, the spin and orbital moments and the elements' shares have a Gaussian smearing of 0.1 eV. The PAW data and the cutoff, of 561 eV, are the defaults of the DFT code."]}, "run_times": {"this_property": ["r²SCAN single point (8 atoms, 500 k-points, spin-polarised): 37 s on 4 vCPUs (Intel Xeon).", "NumPy and SciPy, dipolar sum over the spin density: 4 s on 4 vCPUs (Intel Xeon).", "r²SCAN single point with force-theorem magnetic anisotropy, continued from the converged state, 2 runs (8 atoms, 500 k-points, spin-polarised): 4.8 min (4,000-point k-mesh for the non-self-consistent bands) and 12 min (13,500-point k-mesh for the non-self-consistent bands) on 4 vCPUs (Intel Xeon).", "Together these used 72 vCPU-minutes."]}}